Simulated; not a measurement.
{"formula": "Ba2Pt4CuIn3", "space_group": "P-4m2", "property": "optical response and colour of a metal", "method": {"name": "r²SCAN", "program": "dft", "known_error": "In our tests on 21 metals, its reflectance near 633 nm missed the measured one by 4 percentage points in the median, but by 19 to 28 in copper, TiN and AuAl₂, and in an earlier test by 38 in VN."}, "notes": ["The spectrum is that of independent particles, without local fields or spin–orbit coupling. The free electrons' damping isn't calculated, but taken as 0.1 eV. The transitions between bands are smeared by 0.1 eV, and their lifetimes, which would smooth peaks and dips, are left out.", "A reflectance is a flat surface's at normal incidence, and the colour is that of its mirror reflection in daylight. They and ε are means over polarisations. The film is free-standing and has that mean ε, and the sunlight is AM1.5G. The sphere is far smaller than the wavelength, and a value for a range is a mean over photon energy.", "The lowest plasmon is taken as the first energy at which ε₁ rises through zero with an ε₂ under 2, or under 5 if that zero is sharp. The strongest peak of energy loss can lie far higher. Over 8 eV ε₁ often grazes zero, so the plasmon can be many eV wide, and another zero could have counted. Its energy hasn't been tested against measurement."], "structure": {"cell": {"a": 4.688, "c": 10.671}, "sites": [["Ba", "2g", 0, 0.5, 0.2505], ["Pt", "1a", 0, 0, 0], ["Pt", "1b", 0.5, 0.5, 0], ["Pt", "2g", 0, 0.5, 0.6237], ["Cu", "1c", 0.5, 0.5, 0.5], ["In", "1d", 0, 0, 0.5], ["In", "2g", 0, 0.5, 0.8763]], "relaxed_in": "r²SCAN", "starting_structure": "a calculated one from the Alexandria database"}, "values": {"unscreened_plasma_energy_of_free_electrons_eV": 4.2, "least_unscreened_plasma_energy_over_polarisations_eV": 2.89, "polarisation_of_plasmon_and_onset": "across c", "lowest_plasmon_eV": 10.51, "interband_onset_eV": null, "reflectance_percent": {"450 nm": 48, "550 nm": 51, "633 nm": 57, "650 nm": 58}, "permittivity_at_633_nm": {"ε1": -5.5, "ε2": 12}, "interband_ε2": {"0.5 eV": 70, "0.75 eV": 37, "1 eV": 35, "1.25 eV": 21, "1.5 eV": 18, "2 eV": 12, "3 eV": 8.6, "5 eV": 4.6}, "plasmonic_quality_−ε1/ε2_at_633_nm": 0.44, "colour_CIELAB": {"L*": 77, "a*": 3, "b*": 5, "C*": 6}, "sunlight_absorbed_by_an_opaque_piece_percent": 39, "daylight_through_a_10_nm_film_percent": 37, "width_of_hyperbolic_range_eV": 0.0, "absorption_of_a_small_sphere_in_water_um2_per_um3": {"400 to 700 nm": 25, "700 to 1350 nm": 6.1}, "mean_interband_ε2_from_800_to_2500_nm": 32}, "ground_state": {"method": "r²SCAN", "program": "dft", "energy_above_hull_meV_per_atom": 69, "magnetic_order": "none"}, "notes_on_the_results": {"notes": ["The free electrons' plasma energy is 4.20 eV (4.7 across c and 2.9 along c). The plasmon is given for light polarised across c, where the crystal conducts best. That polarisation's ε₁ first rises through zero at 5.89 eV, but with an ε₂ of 3.3 that is too damped to count as a plasmon. With such a loss a zero counts only if its width is under a fifth of its energy, and this one's width is 3.38 eV. The lowest zero that is sharp, or has little loss, is the plasmon at 10.51 eV.", "For light polarised across c, the ε₂ of the transitions between bands is already over 1 at 0.3 eV, the lowest energy that is looked at, so no onset is given. A clear window, in which it stays under 1 just above the plasmon, is looked for only where the plasmon lies under 5 eV.", "The absorption of a small sphere of it in water has no strong, clear peak between 0.5 and 5 eV, but rises to 81 μm² per μm³ by 5 eV. The sphere's plasmon needs ε₁ near −3.5 and a small ε₂.", "From 3.89 eV to 4.40 eV, ε₁ is negative for one polarisation and positive for another, and that is the widest of several such stretches. But to count as hyperbolic it has to be larger in size than ε₂ in both, and no such range is 0.05 eV wide. Within that stretch it comes nearest at 4.16 eV, where ε is −1.9 + 5.4i across c and 1.4 + 6.3i along c."]}, "run_times": {"this_property": ["r²SCAN single point with independent-particle optics (10 atoms, 256 k-points, 128-point k-mesh for the optics, 175 bands, k·p interpolation between the k-points): 3.1 min on 4 vCPUs (Intel Xeon)."]}}